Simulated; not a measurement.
{"formula": "Y2SiO5", "space_group": "C2/c", "property": "the electronic and static permittivities, Born charges and optical vibrations at Γ", "method": {"name": "the dielectric response, starting from the crystal as relaxed in HSE06+D3", "program": "our DFT code", "run_in": "HSE06+D3", "as_run": ["Our DFT code calculated the response to a field and the vibrations at Γ by perturbation theory in HSE06+D3, for the relaxed crystal. The force constants come from a coarser k-mesh than usual, and are corrected by the change that r²SCAN shows between the two."], "by_quantity": ["birefringence: HSE06+D3, of the electrons alone, at long wavelengths; in size", "refractive index: HSE06+D3, of the electrons alone, at long wavelengths"], "in_general": "Perturbation theory gives the electronic permittivity and, except in most magnets, the Born charges. Where it can't take the ground state's functional, another stands in. Harmonic vibrations give the ions' part. Against measurements, r²SCAN's electronic permittivity was typically 5% off (HSE06's 2%), at worst 31% high or 66% low, and the top frequency 3%. Across 120 crystals, r²SCAN's static permittivity was typically 4% off below 20, and 21% above. Our DFT code gives the electrons' response and force constants. A repeat uses VASP. Our own scripts take slopes where runs give only forces or Berry phases, impose symmetry and sum rules, find the modes, and apply Gonze and Lee's formulas."}, "notes": ["Our DFT code calculated the response to a field and the vibrations at Γ by perturbation theory in HSE06+D3, for the relaxed crystal. The force constants come from a coarser k-mesh than usual, and are corrected by the change that r²SCAN shows between the two."], "values": {"electronic_permittivity": 3.18, "static_permittivity": 10.7, "refractive_index": 1.784, "birefringence": 0.024, "lowest_optical_vibration_at_Γ_in_cm⁻¹": 55, "highest_vibration_at_Γ_without_the_longitudinal_shift_in_cm⁻¹": 1021, "highest_vibration_at_Γ_with_the_longitudinal_shift_in_cm⁻¹": 1079}, "structure": {"cell": {"a": 14.318, "b": 6.67, "c": 10.318, "beta": 122.2}, "sites": [["Y", "8f", 0.0363, 0.2445, 0.4639], ["Y", "8f", 0.1409, 0.1263, 0.8341], ["Si", "8f", 0.1813, 0.4095, 0.3087], ["O", "8f", 0.0184, 0.0963, 0.8983], ["O", "8f", 0.0891, 0.5018, 0.1431], ["O", "8f", 0.1183, 0.2112, 0.3189], ["O", "8f", 0.2033, 0.1454, 0.6741], ["O", "8f", 0.1996, 0.4339, 0.9405]], "relaxed_in": "HSE06+D3", "starting_structure": "a measured one from the Crystallography Open Database"}, "notes_on_the_results": {"notes": ["Electronic permittivity ε∞, with the ions held: 3.16 along b, and from 3.15 to 3.24 in the plane of a and c, with a mean of 3.18. Well below the gap and above the vibrations, the mean gives a refractive index of 1.784, and the birefringence is 0.024.", "Born charges in e, as means over directions, with their range over an element's sites: Y +3.68 to +3.72, Si +3.21, O −2.36 to −2.04.", "Static permittivity, with the ions free and the cell held: 10.7 along b, and from 9.81 to 11.5 in the plane of a and c, with a mean of 10.7. Of the 7.49 that the ions add to the mean, 0.64 comes from the vibration at 231 cm⁻¹ (kinetic energy 60% O, 29% Y and 11% Si) and 0.63 from that at 320 cm⁻¹ (87% O and 12% Y). The lowest vibration that adds 0.1 or more is at 55 cm⁻¹ (61% Y and 34% O), and adds 0.43. The polar vibrations' mean frequency, weighted by what each adds and taken over inverse squares, is 169 cm⁻¹.", "Optical vibrations at Γ, without the longitudinal shift, run from 55 to 1021 cm⁻¹, and number 93. The lowest one's kinetic energy is 61% Y and 34% O, and the highest one's 60% O and 40% Si. With the field that a long polar wave brings, the highest frequency in any direction is 1079 cm⁻¹."]}, "run_times": {"this_calculation": ["Our DFT code, HSE06+D3 DFPT Γ-point phonons with their ground state (32 atoms, 12 k-points): 47 min on 32 vCPUs (Intel Xeon).", "Our DFT code, r²SCAN DFPT Γ-point phonons with their ground state, 2 runs (32 atoms): 7.5 min (12 k-points) and 18 min (30 k-points) on 16 vCPUs (Intel Xeon).", "Our DFT code, HSE06 single point (32 atoms, 12 k-points): 86 s on 16 vCPUs (Intel Xeon).", "Our DFT code, HSE06 DFPT permittivity and Born charges with their ground state (32 atoms, 12 k-points): 6.3 min on 32 vCPUs (Intel Xeon).", "Together these used 36 vCPU-hours."]}}